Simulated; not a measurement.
{"formula": "Hf3Te2", "space_group": "I4/mmm", "property": "plasma frequency and Fermi velocity", "method": {"name": "r²SCAN+rVV10", "program": "The DFT code and BoltzTraP2 26.3.1", "known_error": "In our tests on 28 metals, its plasma frequencies missed the measured ones by 13% in the median and were mostly too high, most of all in the magnets Fe and FeSn, at 1.7 and 2.6 times the measured."}, "notes": ["BoltzTraP2 interpolated the bands from 180 irreducible k-points. The sums over the Fermi surface are at 300 K, without spin–orbit coupling. The plasma frequency is Drude's, unscreened. All electrons are taken to have one mean free path λ, which isn't calculated. Correlations that make electrons heavier are left out."], "values": {"plasma_frequency_eV": 3.09, "rms_fermi_velocity_1e5_m_per_s": 4.92, "resistivity_times_mean_free_path_1e-16_ohm_m2": 26.2, "lowest_plasma_frequency_eV": 1.29, "highest_plasma_frequency_eV": 3.67, "resistivity_times_mean_free_path_along_best_axis_1e-16_ohm_m2": 18.5, "resistivity_times_mean_free_path_along_worst_axis_1e-16_ohm_m2": 150}, "structure": {"cell": {"a": 3.683, "c": 18.253}, "sites": [["Hf", "2a", 0, 0, 0], ["Hf", "4e", 0, 0, 0.4064], ["Te", "4e", 0, 0, 0.1657]], "relaxed_in": "r²SCAN+rVV10", "starting_structure": "a calculated one from the Materials Project"}, "ground_state": {"method": "r²SCAN+rVV10", "program": "dft", "energy_above_hull_meV_per_atom": 0, "magnetic_order": "none"}, "notes_on_the_results": {"notes": ["The plasma frequency is 3.67 eV in the ab plane and 1.29 along c, with a root mean square of 3.09.", "The resistivity times λ is 18.5 × 10⁻¹⁶ Ω m² in the ab plane and 150 along c, with a harmonic mean of 26.2."]}, "run_times": {"this_property": ["r²SCAN+rVV10 single point with band energies, 2 runs (5 atoms, 512 k-points): 13 s (bands at 72 k-points) and 20 s (bands at 180 k-points) on 4 vCPUs (AMD EPYC).", "r²SCAN+rVV10 single point with band energies (5 atoms, 512 k-points, bands at 320 k-points): 12 s on 16 vCPUs (Intel Xeon).", "BoltzTraP2, band interpolation and Boltzmann transport, 2 runs (5 atoms, 3 bands): 3 s (72 irreducible k-points) and 4 s (180 irreducible k-points) on 4 vCPUs (AMD EPYC).", "Together these used 5.9 vCPU-minutes."]}}